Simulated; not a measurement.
{"formula": "K4Ce3DyS8", "space_group": "R-3m", "property": "magnetic ground state among collinear orders", "method": {"name": "r²SCAN+rVV10", "program": "our DFT code", "known_error": "On compounds of Ce, Yb and the actinides in our tests, it told rightly whether a magnet has a net moment or is an antiferromagnet in 29 of 41, and gave moments to 30 of 43 that have no magnetic order. Its competing phases and elements may have used any of our builds. Put on one zero, their energies agreed within 0.13 meV per atom in nine of ten, but about one magnetic run in fifty ended in another state."}, "notes": ["The moments are spins alone, and a site's is that within a sphere whose radius is about 0.4 of its atom's shortest bond.", "Dy is calculated as trivalent, with its 4f electrons held in the core, so their moment and levels are left out. Its PAW file is pslibrary's, regenerated with an added f projector that was set by agreement with VASP.", "r²SCAN leaves the 4f electron of trivalent Ce at the Fermi level, which can make an insulator a metal. A partly filled 4f shell has several states in r²SCAN, and a calculation can end in one that is up to 0.1 eV per atom above the lowest.", "Beside the open 4f shell of trivalent Ce, Eu or Yb, the gap in r²SCAN+rVV10 usually opens at the 4f levels, and was 4 to 8 times too narrow in our tests on five oxides.", "The moment on Ce is the spin alone, without the orbital moment, which opposes the spin and is usually larger."], "caution": "Some of these results are doubtful; see the notes after them.", "values": {"magnetic_order_without_the_4f_moments_of_Dy": "ferromagnetic", "kind_of_order_is_decided_in_this_method": false, "net_moment_without_the_4f_moments_of_Dy_μB_per_formula_unit": 3.0, "magnetisation_without_the_4f_moments_of_Dy_T": 0.08, "site_moments_without_the_4f_moments_of_Dy_μB": {"Ce": 0.99}, "list_of_orders": [{"order": "parallel spins", "energy_meV_per_magnetic_atom": 0}, {"order": "spins opposed in none of the Ce–Ce pairs at 4.17 Å, none at 7.22 Å and all at 7.65 Å", "energy_meV_per_magnetic_atom": 0.0}, {"order": "spins opposed in 2/3 of the Ce–Ce pairs at 4.17 Å, 1/3 at 7.22 Å and 1/3 at 7.65 Å", "energy_meV_per_magnetic_atom": 0.2}, {"order": "spins opposed in 2/3 of the Ce–Ce pairs at 4.17 Å, 2/3 at 7.22 Å and 1/3 at 7.65 Å", "energy_meV_per_magnetic_atom": 0.3}]}, "structure": {"cell": {"a": 8.338, "c": 21.783}, "sites": [["K", "3a", 0, 0, 0], ["K", "9e", 0.5, 0, 0], ["Ce", "9d", 0.5, 0, 0.5], ["Dy", "3b", 0, 0, 0.5], ["S", "6c", 0, 0, 0.2372], ["S", "18h", 0.162, 0.838, 0.5691]], "relaxed_in": "r²SCAN+rVV10", "starting_structure": "a calculated one from the Alexandria database"}, "ground_state": {"method": "r²SCAN+rVV10", "program": "our DFT code", "energy_above_hull_meV_per_atom": 5}, "notes_on_the_results": {"notes": ["By their coarse meshes of k-points, the list's energies can be several meV off.", "The magnetic order is undecided, since the lowest states are too close to rank with confidence. One of them has opposed spins and no net moment, and the values are for another.", "This is the lowest state found from six collinear starts. The list's distances and energies, per Ce, are from rougher runs with fewer k-points, on the structure relaxed from parallel spins. With the full k-points, and relaxed only where that promised a gain, the best other state lies within 0.1 meV per Ce of it. The gap depends on the order: in r²SCAN+rVV10 and on the same k-points, another state, with opposed spins and no net moment, has a gap that is 0.05 eV wider. The list leaves out further states, from +0.3 up."]}}